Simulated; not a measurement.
{"series": "Core levels after adsorption of the compounds MCp2 on α-cristobalite SiO₂(101) with 4.9 single silanols per nm²", "what_changes": "the central atom M", "about": "These values are gathered from the members' own records, and the series may have further members that aren't given here. A pair of members is compared in the methods that have both. The methods disagree on it if two put it in opposite orders, each by more than any stated margin, and it's otherwise too close to tell if one is within that margin. Signs are counted likewise. A percentage is null where the mean size is within the margin. Agreement between methods doesn't show that they're right.", "quantities": [{"quantity": "shift of the named atom's line from the free molecule's, in eV", "methods_and_checks": ["Plane-wave PAW DFT in VASP 6.6.1, as the difference of total energies with and without a core hole, corrected on a surface for the hole's periodic images. Each functional takes the same structure, which r²SCAN+rVV10 in our DFT code relaxed, mostly from a learned potential's proposal. Each element's binding energies are tied to one measured line, so the functionals' agreement on their size shows little, and it's their changes between members that test them. The runs have a frozen core, and on our test molecules r²SCAN's 2p shifts of Al, Si, P and S were on average 6 to 7% larger than all-electron PySCF's, by up to 0.6 eV, and some metals' were off by as large a share or more. A small shift whose initial- and final-state parts nearly cancel can be off by a larger one. A member with unlike atoms of an element gives the sort that its note names. Unless the quantity names an element, that atom can be of another element from one member to the next, as the one that binds comes first. Outside metals each face has its own zero, its vacuum level, so a change of binding energy between faces includes that of their potentials, and spectra wouldn't show it as it stands. Members can differ in their site and coverage, and their own records have the known errors."], "members": [{"member": "MgCp2", "note": "2p3/2 of Mg in MgCp2, bonded to 7 C, and to O of the surface; counted from free MgCp2's Mg bonded to 10 C; its own record has a doubt; its sort is unchecked against measurements", "r²SCAN": -0.26, "HSE06": -0.21, "PBEsol": -0.29}, {"member": "SrCp2", "note": "3d5/2 of Sr in SrCp2, bonded to 10 C, and to 3 O of the surface; counted from free SrCp2's Sr bonded to 10 C; its sort is unchecked against measurements", "r²SCAN": -1.36, "HSE06": -1.32, "PBEsol": -1.4}, {"member": "RuCp2", "note": "3d5/2 of Ru in RuCp2 (which has no bond to the surface), bonded to 10 C; counted from free RuCp2's Ru bonded to 10 C; its sort is unchecked against measurements", "r²SCAN": 0.18, "HSE06": 0.17, "PBEsol": 0.15}], "agreement": {"margin": 0.1, "all methods": {"on_each_member's_sign": {"agree": 3, "disagree": 0}, "on_each_pair's_order": {"agree": 3, "disagree": 0}}, "HSE06 against r²SCAN": {"on_each_member's_sign": {"agree": 3, "disagree": 0}, "on_each_pair's_order": {"agree": 3, "disagree": 0}, "mean_difference": 0.0267, "mean_absolute_difference_as_percent_of_the_mean_size": 5.6, "mean_absolute_difference_in_changes_between_members_as_percent_of_their_mean_size": 3.9}, "PBEsol against r²SCAN": {"on_each_member's_sign": {"agree": 3, "disagree": 0}, "on_each_pair's_order": {"agree": 3, "disagree": 0}, "mean_difference": -0.0333, "mean_absolute_difference_as_percent_of_the_mean_size": 5.6, "mean_absolute_difference_in_changes_between_members_as_percent_of_their_mean_size": 0.6}}}, {"quantity": "C 1s binding energy from the clean face's vacuum level, in eV", "methods_and_checks": ["Plane-wave PAW DFT in VASP 6.6.1, as the difference of total energies with and without a core hole, corrected on a surface for the hole's periodic images. Each functional takes the same structure, which r²SCAN+rVV10 in our DFT code relaxed, mostly from a learned potential's proposal. Each element's binding energies are tied to one measured line, so the functionals' agreement on their size shows little, and it's their changes between members that test them. The runs have a frozen core, and on our test molecules r²SCAN's 2p shifts of Al, Si, P and S were on average 6 to 7% larger than all-electron PySCF's, by up to 0.6 eV, and some metals' were off by as large a share or more. A small shift whose initial- and final-state parts nearly cancel can be off by a larger one. A member with unlike atoms of an element gives the sort that its note names. Unless the quantity names an element, that atom can be of another element from one member to the next, as the one that binds comes first. Outside metals each face has its own zero, its vacuum level, so a change of binding energy between faces includes that of their potentials, and spectra wouldn't show it as it stands. Members can differ in their site and coverage, and their own records have the known errors."], "members": [{"member": "MgCp2", "note": "1s of C in MgCp2, bonded to H, 2 C and Mg; its own record has a doubt; its sort is unchecked against measurements", "r²SCAN": 289.49, "HSE06": 289.52, "PBEsol": 289.55}, {"member": "SrCp2", "note": "1s of C in SrCp2, bonded to H, 2 C and Sr; its sort is unchecked against measurements", "r²SCAN": 288.33, "HSE06": 288.37, "PBEsol": 288.44}, {"member": "RuCp2", "note": "1s of C in RuCp2 (which has no bond to the surface), bonded to H, 2 C and Ru; its sort is unchecked against measurements", "r²SCAN": 290.22, "HSE06": 290.29, "PBEsol": 290.32}], "agreement": {"margin": 0.1, "all methods": {"on_each_member's_sign": {"agree": 3, "disagree": 0}, "on_each_pair's_order": {"agree": 3, "disagree": 0}}, "HSE06 against r²SCAN": {"on_each_member's_sign": {"agree": 3, "disagree": 0}, "on_each_pair's_order": {"agree": 3, "disagree": 0}, "mean_difference": 0.0467, "mean_absolute_difference_as_percent_of_the_mean_size": 0.0, "mean_absolute_difference_in_changes_between_members_as_percent_of_their_mean_size": 2.1}, "PBEsol against r²SCAN": {"on_each_member's_sign": {"agree": 3, "disagree": 0}, "on_each_pair's_order": {"agree": 3, "disagree": 0}, "mean_difference": 0.09, "mean_absolute_difference_as_percent_of_the_mean_size": 0.0, "mean_absolute_difference_in_changes_between_members_as_percent_of_their_mean_size": 2.6}}}, {"quantity": "shift from the substrate's own line, of a surface atom that the species has changed, in eV", "methods_and_checks": ["Plane-wave PAW DFT in VASP 6.6.1, as the difference of total energies with and without a core hole, corrected on a surface for the hole's periodic images. Each functional takes the same structure, which r²SCAN+rVV10 in our DFT code relaxed, mostly from a learned potential's proposal. Each element's binding energies are tied to one measured line, so the functionals' agreement on their size shows little, and it's their changes between members that test them. The runs have a frozen core, and on our test molecules r²SCAN's 2p shifts of Al, Si, P and S were on average 6 to 7% larger than all-electron PySCF's, by up to 0.6 eV, and some metals' were off by as large a share or more. A small shift whose initial- and final-state parts nearly cancel can be off by a larger one. A member with unlike atoms of an element gives the sort that its note names. Unless the quantity names an element, that atom can be of another element from one member to the next, as the one that binds comes first. Outside metals each face has its own zero, its vacuum level, so a change of binding energy between faces includes that of their potentials, and spectra wouldn't show it as it stands. Members can differ in their site and coverage, and their own records have the known errors."], "members": [{"member": "MgCp2", "note": "1s of surface O bonded to H and Si, and to Mg of the species; its own record has a doubt; its sort is unchecked against measurements", "r²SCAN": 0.88, "HSE06": 0.87, "PBEsol": 0.84}, {"member": "SrCp2", "note": "1s of surface O bonded to H and Si, and to Sr of the species; the mean of 1 at -0.20 and 2 at 0.70 in r²SCAN; its sort is unchecked against measurements", "r²SCAN": 0.4, "HSE06": 0.4, "PBEsol": 0.35}], "agreement": {"margin": 0.1, "all methods": {"on_each_member's_sign": {"agree": 2, "disagree": 0}, "on_each_pair's_order": {"agree": 1, "disagree": 0}}, "HSE06 against r²SCAN": {"on_each_member's_sign": {"agree": 2, "disagree": 0}, "on_each_pair's_order": {"agree": 1, "disagree": 0}, "mean_difference": -0.005, "mean_absolute_difference_as_percent_of_the_mean_size": 0.8, "mean_absolute_difference_in_changes_between_members_as_percent_of_their_mean_size": 2.1}, "PBEsol against r²SCAN": {"on_each_member's_sign": {"agree": 2, "disagree": 0}, "on_each_pair's_order": {"agree": 1, "disagree": 0}, "mean_difference": -0.045, "mean_absolute_difference_as_percent_of_the_mean_size": 7.0, "mean_absolute_difference_in_changes_between_members_as_percent_of_their_mean_size": 2.1}}}]}